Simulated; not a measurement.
{"series": "A molecule parts over two of the surface's atoms (the etchant: HCl; the surface: hydroxylated β-Ga₂O₃(010), with 5.8 terminal OH and 5.8 bridging OH per nm²; the atoms to which its halves are drawn: Ga and OH)", "what_changes": "the proton's relay", "about": "These values are gathered from the members' own records, and the series may have further members that aren't given here. A pair of members is compared in the methods that have both. The methods disagree on it if two put it in opposite orders, each by more than any stated margin, and it's otherwise too close to tell if one is within that margin. Signs are counted likewise. A percentage is null where the mean size is within the margin. Agreement between methods doesn't show that they're right.", "quantities": [{"quantity": "the reaction energy, in eV", "methods_and_checks": ["Plane-wave PAW DFT on slabs in VASP 6.6.1, with no zero-point terms. A learned potential proposed the structures, r²SCAN+rVV10 converged them, and any other method is a single point on those. This sort of step hasn't been checked against measurements. Where 17 saddles from the same search were set against experiments, mostly for small molecules on silicon and metals, r²SCAN+rVV10's energy from the gas was off by 0.38 eV on average (70% of their mean size), and too low in 16. These checks, and any counts of repeated searches, are from calculations in our DFT code, another code. The quickest 26 of 28 steps that were searched afresh in both codes had the same sort of outcome, though in one a search found only a part of the path. Their r²SCAN+rVV10 barriers and other energies differed by a mean 0.018 eV (under 2%), and by at most 0.05 eV but for two reaction energies (0.13 and 0.28 eV), whose searches probably found different products. The other 2 weren't compared. RPBE has no dispersion term, so can put a state that dispersion binds, as it does a large adsorbed molecule, far too high. The methods' agreement is therefore also counted without it. A relay comes back unchanged, so it can't change this energy. Any differences here only show which forms of the surface and the product each case's search found."], "members": [{"member": "H₂O", "note": "It's to the lowest product found. The path's own is +0.01 eV in r²SCAN+rVV10.", "r²SCAN+rVV10": -0.61, "HSE06-D3(BJ)": -0.7, "rev-vdW-DF2": -0.56, "RPBE": -0.54}, {"member": "none", "note": "It's to the lowest product found. The path's own is -0.49 eV in r²SCAN+rVV10.", "r²SCAN+rVV10": -0.61, "HSE06-D3(BJ)": -0.7, "rev-vdW-DF2": -0.56, "RPBE": -0.54}], "agreement": {"margin": 0.03, "all methods but RPBE": {"on_each_member's_sign": {"agree": 2, "disagree": 0}, "on_each_pair's_order": {"agree": 0, "disagree": 0, "too_close_to_tell": 1}}, "all methods": {"on_each_member's_sign": {"agree": 2, "disagree": 0}, "on_each_pair's_order": {"agree": 0, "disagree": 0, "too_close_to_tell": 1}}, "HSE06-D3(BJ) against r²SCAN+rVV10": {"on_each_member's_sign": {"agree": 2, "disagree": 0}, "on_each_pair's_order": {"agree": 0, "disagree": 0, "too_close_to_tell": 1}, "mean_difference": -0.09, "mean_absolute_difference_as_percent_of_the_mean_size": 14.8, "mean_absolute_difference_in_changes_between_members_as_percent_of_their_mean_size": null}, "rev-vdW-DF2 against r²SCAN+rVV10": {"on_each_member's_sign": {"agree": 2, "disagree": 0}, "on_each_pair's_order": {"agree": 0, "disagree": 0, "too_close_to_tell": 1}, "mean_difference": 0.05, "mean_absolute_difference_as_percent_of_the_mean_size": 8.2, "mean_absolute_difference_in_changes_between_members_as_percent_of_their_mean_size": null}, "RPBE against r²SCAN+rVV10": {"on_each_member's_sign": {"agree": 2, "disagree": 0}, "on_each_pair's_order": {"agree": 0, "disagree": 0, "too_close_to_tell": 1}, "mean_difference": 0.07, "mean_absolute_difference_as_percent_of_the_mean_size": 11.5, "mean_absolute_difference_in_changes_between_members_as_percent_of_their_mean_size": null}}}]}